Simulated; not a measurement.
{"formula": "Ba2YGeS5", "space_group": "Cmc2_1", "property": "phonon spectrum", "method": {"name": "harmonic phonons by finite displacements in r²SCAN+rVV10", "program": "Our DFT code for the forces and phonopy 4.13 for the interpolation, with our own scripts for the force constants and sums", "known_error": "In our tests of r²SCAN, 11 of 136 crystals with a measured structure had an imaginary mode, and in 7 crystals whose lowest mode was at 20i to 73i cm⁻¹, VASP's lay within 9 cm⁻¹ of it."}, "notes": ["The force constants are from frozen waves at 6 distinct wavevectors, on a superlattice that is at least 8 Å across.", "The electrons are smeared by 0.15 eV, which weakens any anomaly that comes from the Fermi surface.", "The zone's boundary is listed only where a wave doubles the cell.", "In a metal an imaginary mode can depend on the functional: in our test on a compound without moments, one of about 70i cm⁻¹ in r²SCAN was a real 75 in PBEsol.", "The k-points can move a metal's low modes far: in our tests a denser mesh raised one by half in one metal, and made a large imaginary one real in another.", "The dispersion's lines are in the reciprocal axes of the conventional cell, and run from Γ up to the wave that doubles the primitive cell. A point with * is interpolated, which is least sure for the lowest branches, and can make a real mode imaginary. On a superlattice under 10 Å across, a low mode with * can be off by half or more, as one was in our test of HfVGe.", "A negative frequency is an imaginary one.", "Wavevectors q are in the reciprocal axes of the conventional cell. After ≡ comes the shortest equivalent one."], "caution": "Some of these results are doubtful; see the notes after them.", "structure": {"cell": {"a": 4.294, "b": 17.641, "c": 12.523}, "sites": [["Ba", "4a", 0, 0.1187, 0], ["Ba", "4a", 0, 0.1277, 0.3574], ["Y", "4a", 0, 0.2023, 0.6596], ["Ge", "4a", 0, 0.4472, 0.2509], ["S", "4a", 0, 0.04, 0.6753], ["S", "4a", 0, 0.2997, 0.0229], ["S", "4a", 0, 0.319, 0.309], ["S", "4a", 0, 0.3495, 0.6774], ["S", "4a", 0, 0.4983, 0.9129]], "relaxed_in": "r²SCAN+rVV10", "starting_structure": "a calculated one from the Alexandria database"}, "values": {"has_imaginary_modes": true, "most_imaginary_frequency_cm-1": -288, "most_imaginary_at": "q = (1/2, 1/2, 0)", "highest_frequency_cm-1": 364, "optical_frequencies_at_gamma_cm-1": [48, 50, 52, 61, 67, 69, 74, 80, 81, 83, 84, 84, 91, 96, 100, 101, 106, 116, 119, 138, 143, 173, 174, 174, 177, 189, 189, 190, 192, 198, 198, 203, 207, 209, 210, 219, 220, 220, 239, 251, 262, 263, 264, 264, 270, 283, 289, 299, 299, 356, 364], "frequencies_at_zone_boundary_cm-1": {"q = (1/2, 1/2, 0)": [-288, -287, 50, 56, 64, 66, 76, 77, 80, 82, 86, 87, 88, 91, 100, 102, 106, 110, 114, 116, 120, 121, 134, 134, 150, 153, 163, 163, 170, 172, 184, 186, 196, 196, 208, 209, 213, 217, 224, 226, 231, 233, 243, 244, 251, 254, 265, 266, 283, 286, 294, 294, 355, 355], "q = (1/2, 1/2, 1/2)": [-287, -287, 52, 52, 66, 66, 77, 77, 81, 81, 86, 86, 90, 90, 100, 100, 108, 108, 112, 112, 123, 123, 137, 137, 150, 150, 163, 163, 170, 170, 185, 185, 196, 196, 208, 208, 215, 215, 225, 225, 233, 233, 243, 243, 252, 252, 266, 266, 285, 285, 294, 294, 355, 355], "q = (1, 0, 0) ≡ (0, 1, 0)": [27, 41, 46, 47, 48, 50, 63, 66, 69, 70, 70, 79, 82, 82, 83, 88, 98, 99, 100, 103, 119, 120, 137, 141, 173, 174, 175, 177, 187, 188, 191, 194, 198, 198, 202, 209, 209, 210, 219, 222, 231, 238, 253, 263, 264, 264, 268, 271, 292, 294, 297, 299, 355, 358], "q = (0, 0, 1/2)": [27, 27, 36, 36, 46, 46, 64, 64, 73, 73, 77, 77, 81, 81, 87, 87, 99, 99, 106, 106, 119, 119, 139, 139, 174, 174, 175, 175, 189, 189, 189, 189, 198, 198, 210, 210, 211, 211, 220, 220, 227, 227, 259, 259, 263, 263, 267, 267, 287, 287, 299, 299, 359, 359], "q = (1, 0, 1/2) ≡ (0, 1, 1/2)": [35, 35, 52, 52, 53, 53, 60, 60, 67, 67, 75, 75, 81, 81, 85, 85, 99, 99, 100, 100, 120, 120, 139, 139, 172, 172, 176, 176, 187, 187, 192, 192, 198, 198, 209, 209, 209, 209, 221, 221, 232, 232, 259, 259, 263, 263, 270, 270, 293, 293, 298, 298, 357, 357]}, "dispersion_cm-1": {"(ζ, 0, 0)": {"ζ = 0": [0, 0, 0, 48, 50, 52, 61, 67, 69, 74, 80, 81, 83, 84, 84, 91, 96, 101, 101, 106, 116, 119, 138, 143, 173, 174, 174, 177, 189, 189, 190, 192, 198, 198, 203, 207, 209, 210, 219, 220, 220, 239, 251, 262, 263, 264, 264, 270, 283, 289, 299, 299, 356, 364], "ζ = 1/2*": [-288, -287, 48, 55, 64, 66, 75, 78, 80, 82, 84, 87, 89, 91, 99, 102, 107, 111, 114, 115, 119, 123, 133, 135, 150, 153, 162, 164, 171, 171, 184, 186, 196, 196, 208, 210, 213, 217, 224, 226, 231, 233, 243, 243, 251, 254, 265, 267, 282, 287, 293, 296, 355, 355], "ζ = 1": [27, 41, 46, 47, 48, 50, 63, 66, 69, 70, 70, 79, 82, 82, 83, 88, 98, 99, 100, 103, 119, 120, 137, 141, 173, 174, 175, 177, 187, 188, 191, 194, 198, 198, 202, 209, 209, 210, 219, 222, 231, 238, 253, 263, 264, 264, 268, 271, 292, 294, 297, 299, 355, 358]}, "(0, ζ, 0)": {"ζ = 0": [0, 0, 0, 48, 50, 52, 61, 67, 69, 74, 80, 81, 83, 84, 84, 91, 96, 101, 101, 106, 116, 119, 138, 143, 173, 174, 174, 177, 189, 189, 190, 192, 198, 198, 203, 207, 209, 210, 219, 220, 220, 239, 251, 262, 263, 264, 264, 270, 283, 289, 299, 299, 356, 364], "ζ = 1/2*": [18, 25, 34, 45, 46, 55, 62, 65, 69, 69, 79, 82, 83, 84, 85, 88, 96, 97, 101, 106, 117, 119, 136, 143, 172, 174, 175, 177, 188, 188, 190, 193, 198, 198, 202, 209, 209, 210, 218, 221, 229, 237, 252, 262, 263, 264, 265, 272, 285, 290, 298, 302, 355, 361], "ζ = 1": [27, 41, 46, 47, 48, 50, 63, 66, 69, 70, 70, 79, 82, 82, 83, 88, 98, 99, 100, 103, 119, 120, 137, 141, 173, 174, 175, 177, 187, 188, 191, 194, 198, 198, 202, 209, 209, 210, 219, 222, 231, 238, 253, 263, 264, 264, 268, 271, 292, 294, 297, 299, 355, 358]}, "(0, 0, ζ)": {"ζ = 0": [0, 0, 0, 48, 50, 52, 61, 67, 69, 74, 80, 81, 83, 84, 84, 91, 96, 101, 101, 106, 116, 119, 138, 143, 173, 174, 174, 177, 189, 189, 190, 192, 198, 198, 203, 207, 209, 210, 219, 220, 220, 239, 251, 262, 263, 264, 264, 270, 283, 289, 299, 299, 356, 364], "ζ = 1/4*": [14, 19, 24, 40, 51, 54, 60, 62, 73, 76, 76, 80, 81, 84, 86, 87, 97, 100, 104, 106, 117, 119, 138, 142, 174, 174, 174, 176, 189, 189, 190, 190, 198, 198, 207, 209, 209, 210, 219, 220, 222, 234, 255, 261, 263, 263, 265, 269, 284, 289, 299, 299, 357, 362], "ζ = 1/2": [27, 27, 36, 36, 46, 46, 64, 64, 73, 73, 77, 77, 81, 81, 87, 87, 99, 99, 106, 106, 119, 119, 139, 139, 174, 174, 175, 175, 189, 189, 189, 189, 198, 198, 210, 210, 211, 211, 220, 220, 227, 227, 259, 259, 263, 263, 267, 267, 287, 287, 299, 299, 359, 359]}}, "density_of_states": {"bin_width_cm-1": 20, "percent_of_modes": [0, 1, 6, 10, 11, 8, 5, 3, 8, 8, 8, 9, 6, 4, 7, 0, 0, 3, 0], "percent_imaginary": 3.1}, "mean_frequency_cm-1": null, "zero_point_energy_meV_per_atom": null, "vibrational_entropy_J_per_K_mol_atoms": null, "isochoric_heat_capacity_J_per_K_mol_atoms": null}, "ground_state": {"method": "r²SCAN+rVV10", "program": "our DFT code", "energy_above_hull_meV_per_atom": 71, "magnetic_order": "none"}, "notes_on_the_results": {"notes": ["The imaginary modes weren't calculated again with more k-points, although too few can make one where the bands are steep.", "There are imaginary modes at 2 of the 6 wavevectors that were calculated. The lowest calculated mode is 288i cm⁻¹ at q = (1/2, 1/2, 0). It has 97% of its kinetic energy on S, and moves the atoms mostly along a. S moves furthest. So the crystal, as calculated, would distort at 0 K.", "The sums over the modes don't count as values, since they need every mode to be real. With every imaginary mode, which is 3.1% of all, taken as a real one of the same size, the sums over the zone give a mean frequency of 170 cm⁻¹, a zero-point energy of 31.7 meV per atom, and at 298 K an entropy of 34.3 and a heat capacity of 23.3 J/(K·mol of atoms). The lowest gap in the spectrum runs from 272 to 280 cm⁻¹."]}, "run_times": {"this_property": ["Our DFT code, r²SCAN+rVV10 single point, 145 runs: from 15 s (18 atoms, 128 k-points) to 2.8 min (36 atoms, 64 k-points) on 16 vCPUs, summing to 2.1 h.", "phonopy, phonon spectrum and thermal properties from given force constants (18 atoms): 2 s on 4 vCPUs (Intel Xeon).", "phonopy, phonon density of states from given force constants (18 atoms): 2 s on 4 vCPUs (Intel Xeon).", "phonopy, phonon dispersion from given force constants (18 atoms): 2 s on 4 vCPUs (Intel Xeon).", "Together these used 33 vCPU-hours."]}}